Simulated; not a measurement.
{"formula": "Zr2Ga", "space_group": "P-62m", "property": "magnetic ground state among collinear orders", "method": {"name": "r²SCAN", "program": "dft", "known_error": "On metals with no moment on V to Ni or in an f shell in our tests, it told rightly whether a magnet has a net moment or is an antiferromagnet in 4 of 7, gave moments to 7 of 18 that have no magnetic order, and made weak magnets' moments several times too large. Its competing phases and elements may have used any of our builds. Put on one zero, their energies agreed within 0.13 meV per atom in nine of ten, but about one magnetic run in fifty ended in another state."}, "notes": ["The moments are spins alone, and a site's is that within a sphere whose radius is about 0.4 of its atom's shortest bond.", "A label such as Zr1 counts that element's sites, in the structure's order."], "caution": "Some of these results are doubtful; see the notes after them.", "structure": {"cell": {"a": 7.553, "c": 3.769}, "sites": [["Zr", "3f", 0.4021, 0, 0], ["Zr", "3g", 0.7357, 0, 0.5], ["Ga", "1a", 0, 0, 0], ["Ga", "2d", "1/3", "2/3", 0.5]], "relaxed_in": "r²SCAN", "starting_structure": "a calculated one from the Alexandria database"}, "values": {"magnetic_order": "antiferromagnetic", "kind_of_order_is_decided_in_this_method": true, "net_moment_μB_per_formula_unit": 0.0, "site_moments_μB": {"Zr1": [0.39, -0.39, 0.34, -0.34]}, "list_of_orders": [{"order": "the ground state's order (spins opposed in all of the Zr1–Zr1 pairs at 3.77 Å and 2/3 at 3.99 Å)", "energy_meV_per_magnetic_atom": -18.4}, {"order": "spins opposed in all of the Zr1–Zr1 pairs at 3.77 Å and none at 3.99 Å", "energy_meV_per_magnetic_atom": -10.8}, {"order": "parallel spins (0.1 μB on Zr)", "energy_meV_per_magnetic_atom": 0}, {"order": "no moments", "energy_meV_per_magnetic_atom": 0.9}]}, "ground_state": {"method": "r²SCAN", "program": "dft", "energy_above_hull_meV_per_atom": 27}, "notes_on_the_results": {"notes": ["By their coarse meshes of k-points, the list's energies can be several meV off.", "The crystal lies 27 meV per atom above another structure of this formula, a measured one (COD 1524521) in space group I4/mcm.", "Spins are opposed in all of the Zr1–Zr1 pairs at 3.77 Å and in 2/3 at 3.99 Å. DFT often gives a metal weak moments that the real one lacks, so this one's may not be real.", "This is the lowest state found from eight collinear starts. The list's distances and energies, per magnetic atom, are from rougher runs with fewer k-points, on the structure relaxed from parallel spins. With the full k-points, and relaxed only where that promised a gain, this state lies 18.7 meV per magnetic atom below parallel spins. Relaxing this order promised next to no gain, so its structure is the one to which the parallel start relaxed. The atoms that count as magnetic here are half of the Zr."]}}